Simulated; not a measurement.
{"formula": "Ta2NbAlB8", "space_group": "P6/mmm", "property": "orbital make-up of the electronic states", "method": {"name": "r²SCAN, with Löwdin's projections of the states", "program": "our DFT code", "known_error": "In our tests on 61 crystals, our DFT code and VASP agreed within 0.05 eV on a centre and 1 point on a share nine times in ten, but another choice of orbitals often changes a share by 10 to 60% of itself, and typically moves a centre by 0.1 eV, or by 0.3 for an early metal's d and 0.7 for a metal's p."}, "notes": ["Our DFT code projects the states on free atoms' orbitals, made orthogonal by Löwdin's method, and our own script averages over energy, so counts and shares are approximate.", "A shell's centre is the mean energy of the middle 80% of its filled states, over all its element's atoms, and its marks are the means around their 10% and 90% points. Its count includes its share of the bonds, so a formally empty shell has one too.", "Energies are from the Fermi level, and states are counted down to −17 eV. A shell may have gaps between its marks, so its centre is a mean and needn't be a level. Weight in a distant band can pull a mark far out, and the centre too.", "Densities of states are of both spins, and are converged to about 5%, except beside narrow peaks and in dips. Those at the Fermi level are averaged over about 0.1 eV, so beside a steep edge they take in its tail.", "The rest of the states lies in shells that aren't named, such as most elements' outer s, or in no orbital, as between the atoms. Most metals' empty p shells aren't projected on, so their neighbours' counts and shares take in part of that weight.", "These states are calculated without spin–orbit coupling, which would split Ta 5d."], "structure": {"cell": {"a": 3.043, "c": 13.512}, "sites": [["Ta", "2e", 0, 0, 0.2468], ["Nb", "1a", 0, 0, 0], ["Al", "1b", 0, 0, 0.5], ["B", "4h", "1/3", "2/3", 0.1256], ["B", "4h", "1/3", "2/3", 0.3797]], "relaxed_in": "r²SCAN", "starting_structure": "a calculated one, made by putting other elements into a structure from the Materials Project or the Crystallography Open Database and relaxing it with the learned potential PET-OMat"}, "values": {"filled_shells": {"Ta 5d": {"electrons_per_atom": 3.9, "centre_eV": -4.63, "lower_mark_eV": -10.1, "upper_mark_eV": -0.8}, "Nb 4d": {"electrons_per_atom": 4.1, "centre_eV": -4.55, "lower_mark_eV": -10.0, "upper_mark_eV": -0.7}, "Al 3p": {"electrons_per_atom": 1.4, "centre_eV": -8.94, "lower_mark_eV": -14.2, "upper_mark_eV": -3.5}, "B 2p": {"electrons_per_atom": 2.6, "centre_eV": -6.34, "lower_mark_eV": -11.2, "upper_mark_eV": -2.9}}, "states_at_the_fermi_level_per_eV_per_atom": 0.24, "mean_states_per_eV_per_atom_in_ranges_from_the_fermi_level": {"−1.5 to 0 eV": 0.16, "−0.3 to 0 eV": 0.23, "0 to 0.3 eV": 0.22, "0 to 1.5 eV": 0.3}, "shares_at_the_fermi_level_percent": {"Ta 5d": 41, "Nb 4d": 27, "B 2p": 25, "Al 3p": 1, "the rest": 5}, "states_at_the_fermi_level_per_eV_per_atom_of_its_element": {"Ta 5d": 0.6, "Nb 4d": 0.79, "Al 3p": 0.033, "B 2p": 0.09}}, "ground_state": {"method": "r²SCAN", "program": "our DFT code", "energy_above_hull_meV_per_atom": 72, "magnetic_order": "none"}, "notes_on_the_results": {"notes": ["Within 1.5 eV of the Fermi level the density of states, per eV and atom and averaged over about 0.1 eV, is highest (0.43) at +0.60 eV. Within 1.5 eV of the Fermi level it is lowest (0.097) at −1.20 eV."]}, "run_times": {"this_property": ["Our DFT code, r²SCAN single point with density of states (12 atoms, 507 k-points, 3,125-point k-mesh for the density of states): 8 s on 16 vCPUs (AMD EPYC)."]}}